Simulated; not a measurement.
{"formula": "CuHg2GaTe4", "space_group": "I-42m", "property": "spin–orbit splittings at the band edges", "method": {"name": "r²SCAN with spin–orbit coupling", "program": "dft", "known_error": "In our tests on 11 semiconductors with no atom heavier than tellurium, r²SCAN's split-off energies were typically 5% under the measured ones (in Carrier and Wei, arXiv:cond-mat/0403409), while its gaps are usually too narrow, and its spin splittings have had only one test against measurement (Sakano et al., arXiv:1205.3005)."}, "notes": ["The bands, and so the gap, were made self-consistent with spin–orbit coupling, with no atom moved.", "The remaining notes are on the crystal's structure and ground state.", "r²SCAN+rVV10 puts Cu's and Ag's filled d levels too high, so such a compound's gap is typically 0.6 to 1.1 eV too narrow, and can close."], "caution": "The crystal's structure or ground state is in some doubt; see the notes after the results.", "values": {"r²SCAN_gap_without_the_coupling_eV": 0.1, "r²SCAN_gap_with_the_coupling_eV": 0.0}, "structure": {"cell": {"a": 6.215, "c": 12.687}, "sites": [["Cu", "2a", 0, 0, 0], ["Hg", "4d", 0, 0.5, 0.25], ["Ga", "2b", 0, 0, 0.5], ["Te", "8i", 0.245, 0.245, 0.1118]], "relaxed_in": "r²SCAN+rVV10", "starting_structure": "a calculated one, made by putting other elements into a structure from the Materials Project or the Crystallography Open Database and relaxing it with the learned potential PET-OMat"}, "ground_state": {"method": "r²SCAN+rVV10", "program": "dft", "energy_above_hull_meV_per_atom": 13, "magnetic_order": "none"}, "notes_on_the_results": {"notes": ["With the coupling any gap is under 0.05 eV in this functional, so there are no band edges to tell of.", "HSE06 with the coupling keeps a gap, of 0.31 eV.", "The remaining notes are on the crystal's structure and ground state.", "Another structure of this formula, one from Alexandria in space group I-4, lies 13 meV per atom below the crystal."]}, "run_times": {"this_property": ["r²SCAN single point, 2 runs (8 atoms): 6 s (36 k-points) and 27 s (392 k-points) on 4 vCPUs (AMD EPYC).", "r²SCAN single point with band energies, 3 runs (8 atoms, 5×5×5 k-mesh): from 16 s (bands at 3 k-points) to 35 s (bands at 61 k-points) on 4 vCPUs (AMD EPYC), summing to 68 s.", "r²SCAN+SOC single point with band energies (8 atoms, 75 k-points, with a search for the band edges over many further k-points): 2.4 min on 16 vCPUs (AMD EPYC).", "Together these used 45 vCPU-minutes."]}}